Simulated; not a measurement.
{"formula": "MnGa4O8", "space_group": "C2/m", "property": "Bader charges", "method": {"name": "r²SCAN+U (U = 1.7 eV on Mn), with Bader's analysis of the density", "program": "our DFT code", "known_error": "In our tests on over 100 crystals, our DFT code's and VASP's mean charges of an element differed by 0.01 e in the median, and by about 0.3 e at most, in perchlorates, where our DFT code's match a calculation with all the electrons."}, "notes": ["Sites are numbered by element in the order of the structure's list, and are given only where an element's atoms differ by 0.05 e or more.", "A Bader charge is not an oxidation state: in a salt it's usually smaller, and in an alloy it also counts how the atoms share the space.", "Our own script averages the atoms' charges, and gives any maximum of the density on a bond between two like atoms of a non-metal or metalloid to those atoms.", "The remaining notes are on the crystal's structure and ground state.", "In our tests on oxides, the gap in r²SCAN with a U missed measured ones by 0.5 eV on average, and was about as often too wide as too narrow.", "r²SCAN+U can choose the wrong magnetic order, or give one to a crystal that really has none."], "caution": "The crystal's structure or ground state is in some doubt; see the notes after the results.", "structure": {"cell": {"a": 12.173, "b": 3, "c": 9.39, "beta": 124.56}, "sites": [["Mn", "2a", 0, 0, 0], ["Ga", "4i", 0.2415, 0, 0.6395], ["Ga", "4i", 0.4647, 0, 0.2835], ["O", "4i", 0.1104, 0, 0.6968], ["O", "4i", 0.1601, 0, 0.2186], ["O", "4i", 0.3543, 0, 0.5368], ["O", "4i", 0.4398, 0, 0.07]], "relaxed_in": "r²SCAN+U (U = 1.7 eV on Mn)", "starting_structure": "a calculated one, made by putting other elements into a structure from the Materials Project or the Crystallography Open Database and relaxing it with the learned potential PET-OMat"}, "values": {"mean_charges_e": {"Mn": 2.05, "Ga": 1.99, "O": -1.25}, "charges_of_unlike_sites_e": {"Ga1": 2.03, "Ga2": 1.95, "O1": -1.31, "O2": -1.23, "O3": -1.33, "O4": -1.14}, "mean_basin_volumes_Å3": {"Mn": 6.8, "Ga": 7.7, "O": 12.9}}, "ground_state": {"method": "r²SCAN+U", "program": "our DFT code", "energy_above_hull_meV_per_atom": 4, "magnetic_order": "ferromagnetic", "kind_of_order_is_decided_in_this_method": false}, "notes_on_the_results": {"notes": ["The remaining notes are on the crystal's structure and ground state.", "The magnetic order is undecided, since the lowest states are too close to rank with confidence."]}, "run_times": {"this_property": ["Our DFT code, r²SCAN+U single point with Bader charges (13 atoms, 320 k-points, spin-polarised): 36 s on 16 vCPUs (AMD EPYC)."]}}